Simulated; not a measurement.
{"formula": "MoMnCo", "space_group": "Imma", "property": "Bader charges", "method": {"name": "r²SCAN, with Bader's analysis of the density", "program": "our DFT code", "known_error": "In our tests on over 100 crystals, our DFT code's and VASP's mean charges of an element differed by 0.01 e in the median, and by about 0.3 e at most, in perchlorates, where our DFT code's match a calculation with all the electrons."}, "notes": ["A Bader charge is not an oxidation state: in a salt it's usually smaller, and in an alloy it also counts how the atoms share the space.", "Our own script averages the atoms' charges, and gives any maximum of the density on a bond between two like atoms of a non-metal or metalloid to those atoms.", "Electrons between the atoms, as in an electride, count as an atom's unless the density has a maximum there.", "The remaining notes are on the crystal's structure and ground state.", "r²SCAN puts the magnetic metals Cr, Fe and Co too low in energy beside many of their compounds, so one that has been made can seem unstable, most of all where that element is among its competing phases.", "r²SCAN can give a metal moments that are too large, or that the real one lacks, and can choose the wrong order."], "structure": {"cell": {"a": 4.69, "b": 4.795, "c": 6.69}, "sites": [["Mo", "4e", 0, 0.25, 0.6283], ["Mn", "4c", 0.25, 0.25, 0.25], ["Co", "4a", 0, 0, 0]], "relaxed_in": "r²SCAN", "starting_structure": "a calculated one from the Alexandria database"}, "values": {"mean_charges_e": {"Mo": 0.4, "Mn": 0.15, "Co": -0.55}, "mean_basin_volumes_Å3": {"Mo": 15.0, "Mn": 10.8, "Co": 11.9}}, "ground_state": {"method": "r²SCAN", "program": "our DFT code", "energy_above_hull_meV_per_atom": 199, "magnetic_order": "antiferromagnetic"}, "run_times": {"this_property": ["Our DFT code, r²SCAN single point with Bader charges (6 atoms, 1,152 k-points, spin-polarised): 60 s on 16 vCPUs (AMD EPYC)."]}}